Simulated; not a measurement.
{"formula": "PdSi64", "space_group": "P-43m", "property": "effective masses", "method": {"name": "r²SCAN without spin–orbit coupling or phonons, as the bare bands' conductivity masses, averaged over each edge's carriers at 300 K", "program": "The DFT code and BoltzTraP2 26.3.1", "known_error": "In our tests against HSE06 with spin–orbit coupling, r²SCAN's mean masses were 8% off for the electrons of 12 semiconductors and 13% off for the holes of nine, which were mostly too light."}, "notes": ["The distance to the next band is the least at one k-point, among the states within 0.1 eV of the edge.", "The calculated cell is nearly 32 copies of a smaller one. That folds the bands, so the next band can be the same one, brought from another wavevector.", "The remaining notes are on the crystal's structure and ground state.", "In an intermetallic compound, boride, carbide or silicide of a transition metal, the gap in r²SCAN can be too wide as well as too narrow."], "values": {"electron_mass_mₑ": 0.4, "electron_density_of_states_mass_mₑ": 0.82, "effective_density_of_conduction_states_at_300_K_per_cm3": 1.9e+19, "distance_to_the_next_conduction_band_eV": 0.12, "hole_mass_mₑ": 0.35, "hole_density_of_states_mass_mₑ": 1.9, "effective_density_of_valence_states_at_300_K_per_cm3": 6.8e+19, "distance_to_the_next_valence_band_eV": 0.0}, "structure": {"cell": {"a": 10.911}, "sites": [["Pd", "1a", 0, 0, 0], ["Si", "4e", 0.1301, 0.1301, 0.1301], ["Si", "4e", 0.2533, 0.2533, 0.2533], ["Si", "4e", 0.625, 0.625, 0.625], ["Si", "4e", 0.7499, 0.7499, 0.7499], ["Si", "6f", 0.2519, 0, 0], ["Si", "6g", 0.2501, 0.5, 0.5], ["Si", "12h", 0.2499, 0.5, 0], ["Si", "12i", 0.1253, 0.1253, 0.6248], ["Si", "12i", 0.3758, 0.3758, 0.1246]], "relaxed_in": "r²SCAN", "starting_structure": "a calculated one from the Open Quantum Materials Database"}, "ground_state": {"method": "r²SCAN", "program": "dft", "energy_above_hull_meV_per_atom": 27, "magnetic_order": "none"}, "notes_on_the_results": {"notes": ["Three bands meet at the valence top."]}, "run_times": {"this_property": ["r²SCAN single point with band energies, 7 runs (65 atoms, 3×3×3 k-mesh): from 16 s (bands at 1 k-point) to 5.1 min (bands at 245 k-points) on 16 vCPUs (AMD EPYC), summing to 19 min.", "BoltzTraP2, band interpolation and Boltzmann transport (65 atoms, 12 bands, 385 irreducible k-points): 6 s on 4 vCPUs (AMD EPYC).", "Together these used 5.0 vCPU-hours."]}}